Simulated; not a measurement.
{"formula": "Cu2Ga2TeS3", "space_group": "C2", "property": "lattice thermal conductivity", "of": {"temperature_K": 600}, "method": {"name": "the phonons' Boltzmann equation with three-phonon, four-phonon and isotope scattering, and wave-like tunnelling between branches, on forces from r²SCAN", "program": "The DFT code, phono3py 4.13 and FourPhonon 1.3, with our own scripts for the force constants", "known_error": "In our test of r²SCAN near 300 K on 7 crystals with such strongly damped phonons, it was typically a factor of 1.4 from the measured value, and mostly too low."}, "notes": ["Te and S are ordered here on sites with like surroundings, over which a real sample may mix them at random. The conductivity is the ordered model's. Scattering by disorder is left out, so the disordered alloy's may be several times lower, above all where it mixes unlike masses.", "The conductivity is a mean over directions, for the perfect lattice as it is at 0 K, whether or not that survives to this temperature.", "The force constants were fitted to the forces in 178 randomly displaced supercells, with Born charges found by perturbation theory with r²SCAN.", "The strongest bonds set the cubic forces' share, which says little of a loosely held atom.", "The carriers' medians are weighted by the heat that each mode carries, and that of the free path needn't be the product of the other two. These medians follow whichever modes still carry the heat, so more scattering can raise them.", "Branches are counted from the lowest at each wavevector.", "The phonons' mesh has 1,430 wavevectors, and a listed mode's share of the heat is that of all its equivalent wavevectors together. The modes nearest Γ also stand for the longer waves that the mesh misses, so their shares, and those of the lowest frequencies, depend on the mesh. The four-phonon rates are sampled at random, so the lifetime and share of a mode that is scattered mostly that way can be far off.", "Tunnelling between branches is in the conductivity, and is left out of the shares of the heat and of the medians.", "The grains' walls are taken to scatter every phonon. The values by axis within one grain have the bulk crystal's tunnelling.", "Wavevectors q are in the reciprocal axes of the conventional cell.", "The values leave out spin–orbit coupling.", "The remaining notes are on the crystal's structure and ground state.", "r²SCAN puts Cu's and Ag's filled d levels too high, so such a compound's gap is typically 0.6 to 1.1 eV too narrow, and can close."], "caution": "Some of these results are doubtful; see the notes after them.", "structure": {"cell": {"a": 12.141, "b": 5.484, "c": 5.513, "beta": 116.31}, "sites": [["Cu", "4c", 0.1382, 0, 0.8629], ["Ga", "4c", 0.1301, 0.5417, 0.3961], ["Te", "2a", 0, 0.2593, 0], ["S", "2b", 0, 0.78, 0.5], ["S", "4c", 0.25, 0.2769, 0.746]], "relaxed_in": "r²SCAN", "starting_structure": "a calculated one from the Open Quantum Materials Database"}, "values": {"conductivity_W_per_m_K": 3.5, "conductivity_by_axis_W_per_m_K": {"a": 3.8, "b": 3.1, "c": 3.6}, "isotopically_pure_conductivity_W_per_m_K": 3.5, "conductivity_in_100_nm_grains_W_per_m_K": 2.0, "conductivity_by_axis_within_one_100_nm_grain_W_per_m_K": {"a": 2.1, "b": 1.8, "c": 2.0}, "frequency_below_which_heat_is_carried_in_100_nm_grains_cm-1": {"50%": 45, "90%": 90}, "percent_of_heat_by_the_lowest_three_branches_in_100_nm_grains": 88, "lattice_thermal_diffusivity_mm2_per_s": 1.8, "isochoric_heat_capacity_MJ_per_m3_K": 1.97, "heat_carriers": {"median_free_path_nm": 83, "median_speed_km_per_s": 2.6, "median_lifetime_ps": 28, "percent_of_heat_capacity_that_carries_half_the_heat": 0.39}, "frequency_below_which_heat_is_carried_cm-1": {"50%": 36, "90%": 61}, "percent_of_heat_by_frequency_cm-1": {"0 to 20": 18, "20 to 30": 18, "30 to 40": 24, "40 to 50": 15, "50 to 60": 14, "60 to 70": 4, "70 to 80": 1, "80 to 90": 1, "90 to 100": 1, "over 100": 5}, "percent_of_heat_by_branch": {"1": 40, "2": 32, "3": 21, "4": 0, "5": 0, "6": 0, "7 to 24": 5}, "modes_that_carry_the_most_heat": [{"branch": 3, "at": "q = (0, 1/13, 0)", "equivalent_wavevectors": 2, "frequency_cm-1": 22, "speed_km_per_s": 4.5, "lifetime_ps": 88, "percent_of_heat": 2.9}, {"branch": 1, "at": "q = (0, 0, 1/11)", "equivalent_wavevectors": 2, "frequency_cm-1": 15, "speed_km_per_s": 3.1, "lifetime_ps": 140, "percent_of_heat": 2.8}, {"branch": 3, "at": "q = (1/5, 0, 0)", "equivalent_wavevectors": 2, "frequency_cm-1": 28, "speed_km_per_s": 4.4, "lifetime_ps": 62, "percent_of_heat": 2.5}, {"branch": 3, "at": "q = (1/5, 1/13, 0)", "equivalent_wavevectors": 4, "frequency_cm-1": 38, "speed_km_per_s": 4.7, "lifetime_ps": 28, "percent_of_heat": 2.1}, {"branch": 1, "at": "q = (1/5, 0, 0)", "equivalent_wavevectors": 2, "frequency_cm-1": 17, "speed_km_per_s": 2.8, "lifetime_ps": 120, "percent_of_heat": 2.0}, {"branch": 1, "at": "q = (0, 1/13, 1/11)", "equivalent_wavevectors": 4, "frequency_cm-1": 17, "speed_km_per_s": 2.3, "lifetime_ps": 110, "percent_of_heat": 2.0}, {"branch": 3, "at": "q = (0, 0, 1/11)", "equivalent_wavevectors": 2, "frequency_cm-1": 30, "speed_km_per_s": 4.9, "lifetime_ps": 40, "percent_of_heat": 2.0}, {"branch": 1, "at": "q = (1/5, 0, −1/11)", "equivalent_wavevectors": 2, "frequency_cm-1": 14, "speed_km_per_s": 2.8, "lifetime_ps": 120, "percent_of_heat": 1.9}], "heat_capacity_weighted_anharmonic_linewidth_percent_of_frequency": 6.5, "cubic_forces_at_classical_thermal_displacements_percent_of_harmonic": 30, "four_phonon_percent_of_heat_carrying_phonons_scattering": 21, "tunnelling_percent_of_conductivity": 5}, "ground_state": {"method": "r²SCAN", "program": "dft", "energy_above_hull_meV_per_atom": 42, "magnetic_order": "none"}, "notes_on_the_results": {"notes": ["The conductivity would be 26% higher without four-phonon scattering, and unchanged in the relaxation-time approximation.", "Our own correction for the longest sound waves, which phono3py's mesh samples poorly, gives 15% of the conductivity.", "Tunnelling isn't calculated again for the mean values without four-phonon scattering, with one isotope of each element and in grains, but is held at 0.17 W/(m K).", "By the fitted force constants, the lowest optical mode at Γ is 72 cm⁻¹, with 60% of its kinetic energy on Cu, 17% on Te, 13% on Ga and 10% on S; and the lowest mode of the waves that double the cell, at q = (1/2, 1/2, 1/2), is 58 cm⁻¹, with 45% of its kinetic energy on Te, 38% on Cu and 11% on Ga.", "At 600 K its phonons are strongly damped. Heat then also shifts their frequencies, which is left out, and can change the value by a third or more.", "A separate calculation of its harmonic spectrum, by frozen waves, found no imaginary mode at its own wavevectors."]}, "run_times": {"this_property": ["Drawing of randomly displaced supercells: 1 s on 4 vCPUs (AMD EPYC).", "r²SCAN single point, 74 runs: from 9 s (40 atoms, 9 k-points) to 28 s (40 atoms, 24 k-points) on 16 vCPUs (AMD EPYC), summing to 17 min.", "r²SCAN single point, 108 runs: from 18 s (24 atoms, 9 k-points) to 33 s (40 atoms, 2×2×2 k-mesh) on 4 vCPUs (AMD EPYC), summing to 46 min.", "r²SCAN DFPT permittivity and Born charges with their ground state (8 atoms, 128 k-points, 432-point k-mesh for the density and further k-points of its own for the field's response): 2.0 min on 16 vCPUs (AMD EPYC).", "phono3py and FourPhonon, phonon Boltzmann transport with three-phonon scattering and randomly sampled four-phonon processes, after a fit of force constants to given forces (8 atoms, 1,430 three-phonon q-points): 7.0 min on 16 vCPUs (Intel Xeon).", "Together these used 10 vCPU-hours."]}}